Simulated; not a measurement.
{"material": "amorphous SiO₂/largely crystalline HfO₂ with an oxide layer of 75% Mo and 25% In", "family": "dipole layers between amorphous silica and largely crystalline hafnia", "design": {"dopant": "Mo", "codopant": "In", "share": 25}, "added_cations_1e14_per_cm2": {"In": 1.81, "Mo": 5.44}, "method": "Learned potentials made this structure. NEP89 quenched the two films, and PET-MAD relaxed them, and then, with every mass set to 25 u, melted the middle of the stack at 5000 K, held it at 3200 K for 4.5 ps, cooled it to 1400 K in 9 ps and then to 100 K, and relaxed it. r²SCAN at 500 eV (PAW, Γ point, dipole correction) then relaxed it for up to 12 steps, towards 0.12 eV/Å. Atoms tagged 0 stayed where the potentials put them, and those tagged 2 moved as one body. The undoped stacks' and crystalline oxides' values were calculated beforehand in the DFT code, with the same PAW files. A threshold shift is the vacuum step of a blank, which is the same stack with a layer of HfO₂, less this stack's.", "check_against_measurements": "This method missed its check: for six elements, differences between mean shifts were 0.32 V off, where 0.25 was allowed and predicting no change gives 0.44. That supports a large change's direction, and not its size. The other quantities are unchecked. No measured shift was compared for In. No measured shift was compared for Mo.", "limits": "There is no silicon channel, gate metal or fixed charge, and the layer was put at the interface by hand. The potentials have no explicit long-range electrostatics. PET-MAD's energies favour large dipoles more than r²SCAN's do, so it probably exaggerates differences between layers. The slab's free faces can set its gap. The melt's height is fixed by an assumed volume for each oxide, which the added thickness mostly repeats.", "note": "This is one small glass. Its step scatters from glass to glass by 0.6 to 1.2 V, depending on the layer, so only the mean of many is a prediction. A state's shares are as the DFT code divides it among the atoms, and another division would give other shares.", "zero_of_the_shifts": "The blank only adds HfO₂ to HfO₂, which should shift nothing, yet its vacuum step lies 0.26 ± 0.05 V from that of the stack with no layer, for an unknown cause. So the zero of these shifts is unsure by about that much, and those from the blank were mostly more negative than the measured ones.", "threshold_shift_of_all_cells_V": {"mean": -0.289, "standard_error": 0.073, "cells": 125, "mean_from_the_stack_with_no_layer": -0.028}, "r2SCAN": {"vacuum_step_hafnia_less_silica_eV": -2.049, "slab_gap_eV": 2.219, "highest_filled_state_shares": {"O": 0.93, "Si": 0.04, "Hf": 0.0, "Mo": 0.0, "In": 0.02}, "lowest_empty_state_shares": {"O": 0.39, "Si": 0.0, "Hf": 0.04, "Mo": 0.57, "In": 0.0}, "threshold_shift_V": 0.456, "largest_force_left_eV_per_angstrom": 0.086, "dopants": {"In": {"effective_coordination_number": 4.49, "oxygen_bond_angstrom": 2.086, "share_of_its_oxygens_on_Si": 0.4, "share_of_its_oxygens_on_Hf": 0.3}, "Mo": {"effective_coordination_number": 4.02, "oxygen_bond_angstrom": 1.786, "share_of_its_oxygens_on_Si": 0.08, "share_of_its_oxygens_on_Hf": 0.62}}, "Si_O_Si_bridges": 43, "oxygens_on_one_Si": 10, "O_O_bonds": 0}, "structure_from_the_learned_potentials": {"cell_angstrom": [10.5, 10.5, 30.0], "elements": "O O O Si O Si O Si O O O Si Si O Si O Si O O Si O O O Si Si O O O Si Si O Si O Si O Si O Si O Si O O Si O Si O O O O Si O O O O O O O O O O Si O Si O Si O O O O O Si O O O O O Hf O Hf Hf Hf Hf O O O O Hf O O Hf O O Hf O O Hf O O Hf O O O Hf O O O O Hf O Hf Hf O O O Hf O Hf O Hf O Hf O O Hf O O O O O O O O O O Hf Hf O Hf O Hf O O Hf O Mo O In O O O Mo O In O O O O Mo O Mo O O O O Mo O O O O O Mo O O", "tags": "00010110010111000001011011011100011010101001101101001010110000110101000111112111221121212222221222112111212122122211121211122221211211212212211211111111111111111111111111111", "positions_angstrom": [[5.747, 2.725, 7.468], [1.735, 3.892, 5.499], [0.318, 4.396, 7.646], [6.282, 2.997, 8.967], [6.294, 5.914, 7.328], [3.955, 4.509, 10.525], [2.472, 4.59, 9.765], [0.259, 4.372, 6.018], [9.318, 0.576, 5.237], [7.657, 4.705, 11.432], [5.131, 6.697, 5.232], [9.847, 9.57, 13.628], [0.932, 4.913, 9.101], [2.33, 9.66, 12.22], [8.843, 1.992, 5.898], [10.344, 5.91, 5.615], [7.461, 5.685, 8.43], [9.013, 8.357, 5.877], [1.593, 8.544, 7.601], [7.076, 8.627, 12.925], [6.5, 4.325, 5.277], [5.59, 9.067, 9.686], [0.176, 8.33, 12.914], [5.953, 2.95, 5.879], [1.573, 7.981, 9.1], [7.01, 7.154, 12.258], [3.918, 0.04, 8.464], [10.202, 4.479, 10.064], [9.269, 4.327, 11.402], [4.284, 8.926, 8.824], [9.634, 3.344, 5.408], [9.035, 6.769, 6.079], [1.346, 0.962, 8.27], [2.584, 0.79, 12.223], [5.049, 5.693, 10.978], [6.416, 5.857, 5.698], [0.713, 8.613, 10.341], [2.049, 9.017, 6.119], [6.778, 1.736, 9.775], [10.226, 0.905, 8.301], [7.197, 6.561, 9.735], [4.352, 7.884, 7.571], [3.193, 3.701, 6.227], [1.048, 6.495, 8.93], [6.669, 6.012, 11.158], [0.735, 9.336, 5.261], [3.065, 8.243, 9.694], [4.907, 3.554, 9.674], [9.304, 1.963, 7.467], [10.233, 1.394, 11.398], [8.743, 6.346, 7.652], [9.842, 10.011, 7.574], [9.934, 5.416, 12.393], [4.4, 3.028, 5.314], [6.943, 9.914, 12.052], [3.531, 5.275, 6.708], [4.032, 1.086, 11.661], [4.991, 5.57, 13.848], [7.236, 1.981, 5.562], [2.794, 10.474, 6.226], [9.833, 9.723, 5.974], [7.792, 6.409, 5.124], [1.441, 8.408, 11.79], [9.468, 2.768, 11.826], [3.943, 6.858, 6.334], [9.819, 0.974, 9.882], [7.516, 4.09, 8.747], [8.406, 8.878, 13.897], [2.828, 7.73, 5.521], [3.059, 2.506, 7.349], [2.815, 0.906, 7.579], [9.864, 0.296, 12.584], [4.885, 1.123, 16.871], [0.835, 5.305, 19.931], [3.616, 7.661, 18.92], [1.79, 0.29, 20.575], [0.353, 5.661, 24.446], [5.701, 5.548, 21.202], [0.096, 8.505, 16.986], [0.22, 1.53, 20.809], [2.104, 8.325, 23.341], [7.352, 5.661, 24.446], [9.24, 10.006, 17.422], [8.98, 7.281, 17.291], [7.354, 6.914, 22.862], [2.305, 2.039, 16.548], [9.102, 8.324, 23.344], [5.276, 2.764, 21.01], [7.351, 4.19, 23.058], [5.6, 3.074, 23.348], [0.352, 9.44, 23.058], [9.101, 4.513, 24.873], [7.354, 0.409, 24.452], [7.35, 1.663, 22.87], [9.364, 3.004, 21.24], [0.353, 0.408, 24.452], [5.607, 9.762, 24.873], [2.103, 4.511, 24.875], [2.016, 3.837, 19.317], [8.919, 5.866, 20.401], [7.355, 9.442, 23.055], [6.326, 9.072, 16.737], [7.284, 7.076, 20.725], [7.015, 0.852, 18.631], [5.598, 1.706, 24.824], [1.949, 7.17, 16.928], [2.101, 6.954, 24.813], [0.173, 7.088, 20.683], [5.602, 6.956, 24.816], [3.851, 5.661, 24.444], [5.733, 4.206, 19.649], [3.849, 4.188, 23.056], [9.1, 9.76, 24.876], [9.104, 1.704, 24.824], [0.65, 6.263, 13.586], [7.508, 3.627, 19.175], [1.992, 0.369, 15.535], [2.1, 1.701, 24.826], [2.386, 9.343, 19.308], [5.6, 4.516, 24.87], [3.765, 1.426, 20.709], [5.555, 8.154, 21.214], [2.129, 2.839, 21.143], [2.1, 3.071, 23.35], [0.352, 6.913, 22.86], [3.853, 6.914, 22.86], [2.105, 9.759, 24.871], [3.493, 2.42, 18.901], [9.105, 6.954, 24.818], [5.188, 3.826, 17.632], [2.175, 7.912, 21.096], [0.352, 1.661, 22.869], [4.099, 10.282, 19.716], [2.345, 1.204, 13.795], [9.1, 3.073, 23.349], [4.13, 6.837, 20.82], [3.85, 1.662, 22.868], [5.605, 8.325, 23.341], [1.694, 9.853, 17.415], [3.855, 0.408, 24.451], [3.857, 9.441, 23.057], [9.067, 8.156, 21.277], [9.312, 4.111, 19.571], [0.352, 4.188, 23.058], [5.456, 9.761, 15.323], [6.19, 0.642, 14.724], [5.701, 0.322, 10.733], [4.65, 6.47, 16.619], [0.193, 9.873, 15.043], [2.563, 4.573, 17.396], [3.787, 4.418, 13.812], [7.426, 8.605, 19.24], [6.809, 7.132, 17.281], [3.663, 5.247, 19.509], [1.356, 1.525, 11.418], [4.247, 3.216, 15.107], [3.574, 3.916, 12.056], [3.265, 6.272, 17.631], [0.504, 8.21, 19.027], [8.196, 10.186, 18.88], [10.443, 7.122, 15.354], [9.744, 4.671, 17.563], [0.361, 2.683, 19.119], [3.627, 9.737, 15.383], [4.057, 2.598, 16.962], [5.834, 8.521, 14.055], [7.571, 5.638, 15.858], [6.377, 6.215, 19.013], [2.272, 5.191, 14.319], [9.294, 0.271, 20.193], [9.317, 5.636, 16.148], [10.101, 4.75, 14.856], [1.991, 6.945, 12.189]]}, "structure_after_r2SCAN": {"cell_angstrom": [10.5, 10.5, 30.0], "elements": "O O O Si O Si O Si O O O Si Si O Si O Si O O Si O O O Si Si O O O Si Si O Si O Si O Si O Si O Si O O Si O Si O O O O Si O O O O O O O O O O Si O Si O Si O O O O O Si O O O O O Hf O Hf Hf Hf Hf O O O O Hf O O Hf O O Hf O O Hf O O Hf O O O Hf O O O O Hf O Hf Hf O O O Hf O Hf O Hf O Hf O O Hf O O O O O O O O O O Hf Hf O Hf O Hf O O Hf O Mo O In O O O Mo O In O O O O Mo O Mo O O O O Mo O O O O O Mo O O", "tags": "00010110010111000001011011011100011010101001101101001010110000110101000111112111221121212222221222112111212122122211121211122221211211212212211211111111111111111111111111111", "positions_angstrom": [[5.747, 2.725, 7.468], [1.735, 3.892, 5.499], [0.318, 4.396, 7.646], [6.26, 3.023, 8.964], [6.294, 5.914, 7.328], [3.908, 4.547, 10.496], [2.434, 4.621, 9.733], [0.259, 4.372, 6.018], [9.318, 0.576, 5.237], [7.571, 4.762, 11.432], [5.131, 6.697, 5.232], [9.633, 9.67, 13.577], [0.888, 4.941, 9.093], [2.165, 9.733, 12.269], [8.843, 1.992, 5.898], [10.344, 5.91, 5.615], [7.461, 5.685, 8.43], [9.013, 8.357, 5.877], [1.593, 8.544, 7.601], [6.892, 8.718, 12.877], [6.5, 4.325, 5.277], [5.552, 9.053, 9.712], [-0.035, 8.427, 12.879], [5.953, 2.95, 5.879], [1.542, 8.006, 9.109], [6.889, 7.226, 12.241], [3.918, 0.04, 8.464], [10.143, 4.505, 10.037], [9.182, 4.38, 11.356], [4.262, 8.914, 8.825], [9.634, 3.344, 5.408], [9.035, 6.769, 6.079], [1.346, 0.962, 8.27], [2.462, 0.853, 12.221], [4.981, 5.745, 10.95], [6.416, 5.857, 5.698], [0.669, 8.669, 10.326], [2.049, 9.017, 6.119], [6.731, 1.766, 9.791], [10.226, 0.905, 8.301], [7.171, 6.582, 9.719], [4.352, 7.884, 7.571], [3.193, 3.701, 6.227], [0.985, 6.527, 8.965], [6.597, 6.072, 11.135], [0.735, 9.336, 5.261], [3.037, 8.243, 9.695], [4.882, 3.596, 9.664], [9.304, 1.963, 7.467], [10.128, 1.46, 11.367], [8.743, 6.346, 7.652], [9.842, 10.011, 7.574], [9.847, 5.486, 12.322], [4.4, 3.028, 5.314], [6.815, 10.01, 12.012], [3.531, 5.275, 6.708], [3.911, 1.102, 11.639], [4.642, 5.787, 13.843], [7.236, 1.981, 5.562], [2.794, 10.474, 6.226], [9.833, 9.723, 5.974], [7.792, 6.409, 5.124], [1.29, 8.48, 11.82], [9.365, 2.83, 11.795], [3.943, 6.858, 6.334], [9.77, 0.993, 9.86], [7.516, 4.09, 8.747], [8.196, 8.985, 13.882], [2.828, 7.73, 5.521], [3.059, 2.506, 7.349], [2.815, 0.906, 7.579], [9.692, 0.382, 12.535], [4.384, 1.344, 16.89], [0.338, 5.654, 19.88], [3.139, 7.984, 18.9], [1.281, 0.634, 20.536], [-0.187, 6.013, 24.4], [5.192, 5.893, 21.162], [-0.297, 8.754, 16.923], [-0.29, 1.882, 20.757], [1.564, 8.678, 23.295], [6.812, 6.014, 24.4], [8.845, 10.272, 17.307], [8.574, 7.551, 17.215], [6.814, 7.266, 22.816], [1.884, 2.323, 16.431], [8.562, 8.677, 23.298], [4.744, 3.107, 20.974], [6.811, 4.542, 23.012], [5.06, 3.426, 23.302], [-0.188, 9.792, 23.012], [8.561, 4.866, 24.827], [6.814, 0.761, 24.406], [6.81, 2.015, 22.824], [8.842, 3.343, 21.191], [-0.187, 0.76, 24.406], [5.067, 10.114, 24.828], [1.562, 4.864, 24.83], [1.49, 4.178, 19.234], [8.41, 6.219, 20.343], [6.815, 9.795, 23.009], [5.994, 9.335, 16.611], [6.77, 7.44, 20.671], [6.659, 1.193, 18.417], [5.057, 2.058, 24.779], [1.56, 7.515, 16.883], [1.561, 7.306, 24.768], [-0.348, 7.427, 20.636], [5.062, 7.309, 24.77], [3.311, 6.014, 24.398], [5.226, 4.534, 19.619], [3.309, 4.54, 23.01], [8.56, 10.112, 24.83], [8.564, 2.056, 24.779], [0.395, 6.374, 13.618], [7.0, 3.96, 19.143], [1.708, 0.557, 15.521], [1.56, 2.054, 24.781], [1.908, 9.665, 19.306], [5.06, 4.868, 24.824], [3.226, 1.77, 20.678], [5.028, 8.489, 21.164], [1.592, 3.198, 21.091], [1.56, 3.423, 23.305], [-0.188, 7.265, 22.815], [3.313, 7.266, 22.815], [1.565, 10.112, 24.826], [2.949, 2.727, 18.855], [8.565, 7.307, 24.772], [4.717, 4.089, 17.621], [1.653, 8.264, 21.064], [-0.188, 2.014, 22.823], [3.605, 10.62, 19.714], [2.222, 1.311, 13.782], [8.56, 3.426, 23.304], [3.617, 7.158, 20.793], [3.309, 2.015, 22.823], [5.065, 8.678, 23.296], [1.298, 10.143, 17.39], [3.315, 0.761, 24.406], [3.317, 9.794, 23.012], [8.543, 8.505, 21.225], [8.793, 4.454, 19.53], [-0.188, 4.54, 23.013], [5.077, 9.875, 15.17], [5.649, 0.848, 14.618], [5.571, 0.37, 10.664], [4.241, 6.789, 16.598], [-0.052, 10.025, 14.991], [2.099, 4.909, 17.34], [3.523, 4.554, 13.772], [6.948, 8.937, 19.149], [6.404, 7.406, 17.239], [3.17, 5.569, 19.467], [1.246, 1.597, 11.417], [3.98, 3.397, 15.09], [3.48, 3.978, 12.027], [2.849, 6.586, 17.602], [0.018, 8.527, 18.977], [7.78, 10.488, 18.739], [10.101, 7.294, 15.334], [9.263, 4.946, 17.522], [-0.156, 3.017, 19.069], [3.275, 9.784, 15.374], [3.61, 2.842, 16.945], [5.582, 8.645, 13.933], [7.124, 5.933, 15.794], [5.89, 6.543, 18.974], [1.947, 5.211, 14.28], [8.836, 0.589, 20.078], [8.871, 5.892, 16.083], [9.646, 4.965, 14.812], [1.825, 7.037, 12.282]]}, "run_times": ["melt and quench of 2 cells with the learned potential PET-MAD, 64 runs (173 atoms): 3,303 to 6,552 s each on 4 vCPUs (AMD EPYC).", "r²SCAN relaxation, 128 runs (173 atoms): 122 to 1,024 s each on 16 vCPUs (AMD EPYC, Intel Xeon).", "HSE06 single point, 3 runs (173 atoms): 577 to 1,211 s each on 16 vCPUs (AMD EPYC, Intel Xeon)."]}